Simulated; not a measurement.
{"material": "amorphous Al₃₂Si₂₅Ti₂₃Hf₂₀ oxide", "family": "amorphous high-κ oxides", "design": {"base": "Al", "second": "Si", "second_percent": 25, "third": "Hf", "third_percent": 20, "fourth": "Ti", "fourth_percent": 23, "nitrogen": 0}, "nominal_atomic_percent": {"Al": 11.27, "Hf": 7.04, "O": 64.79, "Si": 8.8, "Ti": 8.1}, "method": "One cell of this glass, which learned potentials quenched from the melt and DFT then relaxed. One cell's values scatter about the glass's. Springs kept the hot anions from pairing. So fast a quench leaves more disorder than a real glass has, and the composition may really crystallise or unmix. VASP then calculated the cells in r²SCAN+rVV10 at one k-point, without spin. A cell counts as relaxed if no force is over 0.15 eV/Å. A learned potential proposes how the ions follow a strain or a field, and directions in which it slides are pinned. That can leave one cell's modulus a fifth too high. The moduli are Voigt's averages, an upper bound. Neighbours are counted within 1.32 times the cation's usual distance to its three nearest anions, and their means are over the cations. The mean bond length averages each kind of bond's median. The formation energy is from the elements' crystals and molecules, whose runs had their own cutoff and k-meshes, with no correction. The electrons' responses are plain r²SCAN's. The spectrum is of independent electrons on a finer mesh, with the empty bands raised by HSE06's shift. Tauc's line is fitted where α is 30,000 to 200,000 per cm, and no gap is given where it ends well below the cells' lowest transitions. The index is at 633 nm, from ε∞ in a finite field, with that spectrum's dispersion.", "check_against_measurements": {"summary": "Against measurements on dense films and bulk glasses of oxides and oxynitrides, this method's mean error, and its root-mean-square error in a change, were: density 1% low and 5% (45 cases); Young's modulus 18% low and 21% (29 cases); index 1% high and 3% (34 cases); dielectric constant κ 3% low and 37% (76 cases); Tauc gap 13% low and 23% (31 cases, and 1 with no value). Over amorphous materials of all sorts, they were 1% high and 2% for 50 bond lengths, and 1% high and 13% for 53 coordination numbers. No formation energy or thermal conductivity was compared.", "properties": {"density": {"bar": "met", "least_change_taken_as_resolved": "12%"}, "Young's modulus": {"bar": "missed, with an error in a change of 21% (23% among films), against a bar of 11% and 64% for predicting no change", "least_change_taken_as_resolved": "26%"}, "refractive index": {"bar": "missed, with an error in a change of 4.1% among films, against a bar of 3.5% and 19% for predicting no change", "least_change_taken_as_resolved": "7%"}, "dielectric constant κ": {"bar": "missed, with an error in a change of 37% (45% among films), against a bar of 15% and 90% for predicting no change", "least_change_taken_as_resolved": "57%"}, "Tauc gap": {"bar": "missed, with an error in a change of 23%, against a bar of 9% and 39% for predicting no change", "least_change_taken_as_resolved": "26%"}, "mean bond length": {"bar": "missed, with an error in a change of 2.7% among films, against a bar of 2% and 22% for predicting no change", "least_change_taken_as_resolved": "4%"}, "mean coordination number": {"bar": "missed, with an error in a change of 13% (15% among films), against a bar of 10% and 69% for predicting no change", "least_change_taken_as_resolved": "17%"}}}, "atoms_in_the_cell": {"Al": 12, "Hf": 7, "O": 66, "Si": 9, "Ti": 8}, "density_g_per_cm3": 4.271, "youngs_modulus_gpa": 118.9, "mean_coordination": 4.944, "mean_bond_length_angstrom": 1.868, "formation_energy_ev_per_atom": -3.257, "static_dielectric_constant": 10.138, "refractive_index": 1.834, "tauc_gap_ev": 4.514, "bulk_modulus_gpa": 94.419, "shear_modulus_gpa": 46.081, "electronic_dielectric_constant": 3.267, "hse06_gap_between_levels_at_gamma_ev": 4.31, "failures": [], "structure_from_the_learned_potential": {"cubic_cell_side_angstrom": 10.834, "positions_angstrom": {"Al": [[3.623, 4.958, 2.65], [10.204, 7.479, 1.709], [2.159, 5.686, 8.911], [2.132, 3.819, 0.673], [5.27, 1.993, 3.215], [8.707, 5.519, 2.773], [0.646, 3.876, 3.534], [5.315, 6.825, 1.425], [8.152, 4.961, 8.152], [1.928, 9.289, 6.798], [2.488, 8.09, 2.173], [0.974, 10.378, 9.113]], "Hf": [[1.205, 1.42, 5.12], [4.962, 4.16, 10.268], [10.639, 1.862, 10.823], [5.505, 5.013, 4.662], [6.987, 7.724, 6.533], [9.068, 1.081, 3.055], [3.148, 1.341, 8.424]], "O": [[10.166, 10.809, 9.96], [5.367, 5.69, 2.742], [9.553, 2.389, 9.207], [1.616, 3.626, 5.009], [9.08, 5.138, 9.574], [6.938, 2.069, 2.565], [8.598, 2.333, 4.602], [8.998, 8.61, 6.019], [1.792, 2.015, 0.909], [5.426, 6.205, 10.514], [9.666, 8.679, 0.613], [6.643, 7.944, 1.472], [5.305, 6.779, 5.789], [4.214, 1.118, 2.08], [6.288, 10.565, 9.037], [3.091, 8.405, 3.825], [2.614, 10.248, 8.108], [4.04, 9.694, 5.638], [1.347, 9.774, 10.775], [6.288, 10.476, 0.71], [8.945, 2.251, 1.182], [10.481, 0.28, 1.586], [6.427, 2.983, 0.106], [5.297, 9.558, 2.91], [6.042, 7.716, 8.296], [4.73, 1.137, 7.007], [1.37, 1.32, 9.328], [0.855, 7.857, 2.338], [6.993, 8.31, 4.547], [9.915, 4.641, 3.829], [3.533, 6.785, 8.82], [1.896, 4.92, 7.352], [1.056, 10.22, 5.575], [2.771, 9.871, 1.986], [3.379, 5.752, 4.364], [2.769, 0.846, 4.172], [0.133, 2.112, 3.521], [0.318, 3.876, 0.071], [8.706, 10.773, 7.673], [4.182, 4.011, 6.335], [7.756, 4.541, 1.699], [2.283, 2.265, 6.831], [6.605, 3.643, 5.771], [2.321, 7.651, 6.443], [6.451, 4.355, 8.43], [5.39, 0.761, 4.496], [7.531, 5.287, 4.192], [1.826, 4.467, 2.359], [3.531, 6.846, 1.565], [2.802, 4.388, 9.937], [9.547, 10.527, 4.496], [7.935, 10.064, 2.678], [9.93, 5.86, 1.147], [7.155, 1.79, 7.585], [0.704, 6.183, 9.774], [3.952, 3.972, 1.15], [4.548, 3.505, 3.667], [6.483, 10.145, 6.518], [0.325, 9.371, 7.77], [4.042, 0.417, 10.264], [9.071, 7.297, 3.078], [8.003, 6.156, 6.909], [8.993, 3.779, 6.997], [10.514, 1.257, 6.594], [4.504, 2.798, 8.832], [4.724, 8.732, 10.26]], "Si": [[7.474, 3.033, 1.316], [5.117, 0.036, 5.899], [6.58, 9.469, 1.951], [10.604, 9.93, 0.453], [2.528, 3.861, 6.371], [5.346, 10.223, 10.28], [7.116, 0.17, 7.769], [10.384, 5.308, 10.485], [4.905, 7.355, 9.374]], "Ti": [[8.579, 8.793, 4.11], [5.659, 3.123, 7.302], [2.938, 0.568, 1.008], [8.474, 3.99, 5.168], [9.164, 1.995, 7.59], [3.559, 7.34, 5.232], [3.777, 10.222, 3.633], [10.073, 10.089, 6.392]]}}, "structure_relaxed_by_dft": {"cubic_cell_side_angstrom": 10.827, "positions_angstrom": {"Al": [[3.62, 4.925, 2.644], [10.262, 7.441, 1.767], [2.174, 5.643, 8.891], [2.134, 3.788, 0.653], [5.232, 1.974, 3.196], [8.693, 5.518, 2.777], [0.63, 3.882, 3.504], [5.33, 6.796, 1.438], [8.154, 4.95, 8.143], [2.098, 9.392, 6.709], [2.523, 8.038, 2.247], [0.979, 10.411, 9.072]], "Hf": [[1.178, 1.444, 5.105], [4.977, 4.173, 10.244], [10.615, 1.857, 10.803], [5.504, 4.986, 4.656], [7.006, 7.706, 6.512], [9.054, 1.084, 3.055], [3.106, 1.439, 8.456]], "O": [[10.151, 10.773, 9.939], [5.366, 5.666, 2.753], [9.48, 2.375, 9.22], [1.591, 3.638, 4.978], [9.093, 5.169, 9.555], [6.909, 2.06, 2.58], [8.6, 2.347, 4.612], [8.991, 8.594, 6.014], [1.797, 1.991, 0.877], [5.472, 6.212, 10.523], [9.779, 8.63, 0.64], [6.622, 7.95, 1.506], [5.308, 6.766, 5.758], [4.187, 1.077, 2.07], [6.291, 10.58, 9.036], [3.164, 8.377, 3.88], [2.623, 10.341, 8.106], [3.881, 9.807, 5.731], [1.391, 9.861, 10.764], [6.243, 10.463, 0.718], [8.917, 2.226, 1.185], [10.478, 0.283, 1.586], [6.404, 2.979, 0.115], [5.301, 9.594, 2.967], [6.069, 7.698, 8.274], [4.706, 1.21, 7.029], [1.291, 1.376, 9.277], [0.903, 7.745, 2.474], [6.989, 8.326, 4.538], [9.901, 4.647, 3.829], [3.596, 6.682, 8.82], [1.882, 4.934, 7.313], [1.063, 10.233, 5.535], [2.767, 9.81, 2.009], [3.343, 5.685, 4.368], [2.723, 0.864, 4.115], [0.11, 2.127, 3.499], [0.305, 3.858, 0.071], [8.686, 10.752, 7.632], [4.178, 4.009, 6.325], [7.757, 4.528, 1.703], [2.272, 2.279, 6.795], [6.612, 3.643, 5.775], [2.349, 7.687, 6.489], [6.455, 4.373, 8.428], [5.315, 0.773, 4.508], [7.521, 5.287, 4.19], [1.822, 4.443, 2.331], [3.547, 6.824, 1.572], [2.783, 4.286, 9.876], [9.543, 10.527, 4.495], [7.933, 10.066, 2.668], [9.939, 5.848, 1.157], [7.151, 1.792, 7.559], [0.75, 6.16, 9.792], [3.946, 3.984, 1.124], [4.526, 3.488, 3.652], [6.409, 10.155, 6.51], [0.378, 9.395, 7.729], [4.015, 0.429, 10.257], [9.07, 7.289, 3.086], [8.003, 6.118, 6.863], [8.998, 3.767, 7.009], [10.519, 1.243, 6.598], [4.555, 2.797, 8.843], [4.709, 8.733, 10.206]], "Si": [[7.454, 3.019, 1.326], [5.046, 0.09, 5.932], [6.557, 9.478, 1.974], [10.626, 9.937, 0.448], [2.518, 3.874, 6.326], [5.322, 10.233, 10.259], [7.1, 0.171, 7.748], [10.391, 5.306, 10.483], [4.941, 7.335, 9.367]], "Ti": [[8.584, 8.795, 4.109], [5.658, 3.124, 7.295], [2.898, 0.517, 0.998], [8.481, 4.008, 5.173], [9.158, 1.985, 7.583], [3.531, 7.248, 5.263], [3.749, 10.233, 3.638], [10.107, 10.066, 6.389]]}}, "run_times": ["melt and quench on the learned potential PET-MAD-S 1.6 (with VASP's single points, to correct its pressure), 6 runs (97 to 102 atoms): 6,114 to 6,402 s each on 4 vCPUs (AMD EPYC).", "r²SCAN+rVV10 relaxation in VASP, 6 runs (97 to 102 atoms): 219 to 1,001 s each on 16 vCPUs (AMD EPYC, Intel Xeon).", "r²SCAN response to a field in VASP, 4 runs (97 to 102 atoms): 712 to 1,243 s each on 16 vCPUs (AMD EPYC, Intel Xeon).", "r²SCAN+rVV10 force constants in VASP, 4 runs (97 to 102 atoms): 436 to 1,243 s each on 16 vCPUs (AMD EPYC, Intel Xeon).", "r²SCAN+rVV10 elastic constants in VASP, 6 runs (97 to 102 atoms): 667 to 1,368 s each on 16 vCPUs (AMD EPYC, Intel Xeon).", "HSE06 levels in VASP, 4 runs (97 to 102 atoms): 161 to 244 s each on 16 vCPUs (AMD EPYC, Intel Xeon).", "r²SCAN optical spectrum in VASP, 4 runs (97 to 102 atoms): 532 to 735 s each on 16 vCPUs (AMD EPYC, Intel Xeon).", "r²SCAN response to a field in VASP (again, by damped steps, as the Born charges had missed their sum rule) (102 atoms): 2,551 s on 16 vCPUs (AMD EPYC)."]}